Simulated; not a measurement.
{"step": "Ru(dmpd)2* → Ru(CH3C(CH)CHC(CH2)CH3)(dmpd)* + H*", "covered_by": "dmpd*, 2 in the cell, or 1.3 a nm²", "abbreviations": {"dmpd": "2,4-dimethylpentadienyl, C7H11"}, "face": "Ru(0001)", "about": "Part of a network of reactions for the thermal atomic layer deposition of Ru on itself. The slab was cut from the crystal at rev-vdW-DF2's lattice (a = 2.711, c = 4.276 Å), and is 6.4 Å thick, with its lowest 50% of atoms held. In rev-vdW-DF2's tests of this slab with Cl, CO and an adatom, a finer k-mesh than the energies' moved an energy of adsorption by up to 0.01 eV (0.5%), a wider cell (where the site was the same) by 0.01 eV (0.6%), and more held layers by 0.07 eV (3.3%), where the percentages are of those energies' mean size.", "method": "Plane-wave PAW DFT in our DFT code. rev-vdW-DF2 made the structures and vibrations, from starts that learned potentials proposed, and r²SCAN+rVV10, optB88-vdW and RPBE are single points on those structures. optB88-vdW is close kin to rev-vdW-DF2, so their agreement shows little. RPBE has no dispersion, so it binds large fragments too weakly, to the slab and to each other. A star marks what is adsorbed. Energies are electronic, with no zero-point energy unless they say so. PET-MAD ran with D3 dispersion. The slab is Ru100, with its lowest 50 atoms held, in a cell of 1.59 nm² by 27.5 Å, with a dipole correction. Its k-mesh is 2×2 shifted for structures and 3×3 shifted for energies, which are extrapolated from a Gaussian smearing of 0.2 eV. Each energy had a search for lower electronic states. rev-vdW-DF2's also tested for a magnet, and the other methods have spin only where it found one. In a bond or a structure the slab's atoms are marked (s) and the layer's (l), and z is from the slab's highest atom under the layer alone. Atoms count as bonded within 1.22 times the sum of their covalent radii plus 0.1 Å, and hollows of different stacking aren't told apart. Wavenumbers are with the slab held still, so by the reduced mass the stretch of a bond to one of its atoms is too low, by up to about half where that atom is much the lighter. The layer is held still too, so the stretch of a heavy atom's bond to one of its light atoms can be several times too low. The layer's copies are spectators, and whatever the equation names is added to them. Every structure has that same count, which stay whole on the slab but are arranged anew, and its energy is taken against the layer alone, as its own search arranged it, which needn't be the lowest way. What is added can squeeze the spectators into the rest of a small cell, which can cost more than on a wide face at this coverage. Only a metal atom that is added, bare or in a complex, may bond to spectators, and not if one of its ligands is their like. Any other bond to one counts as another species, and so as another step. Whether such a layer would form, or last at a process's temperature, isn't tested here. Each reactant and product is at its lowest found, in a cell of its own with the whole layer. But Ru(dmpd)2* was sought by landing the free molecule, so a lower form may lie behind a barrier. A path may pass through such a form, and the values still count from the given one.", "the_layer_alone_in_rev-vdW-DF2": {"copies_by_their_bonds": {"C to 1 Ru (×3); C to 3 Ru (×2); H to 1 Ru": 2}}, "search": "The learned potential PET-MAD began 18 scans and 40 guesses with the bonds half made, tried tops in 112 further arrangements of the spectators, and refined the lowest. A further search put DFT's top on the clean face among the spectators. Another search began from a low pose of Ru(dmpd)2* that DFT had relaxed. DFT tried only the lowest few paths, and a lower one may exist. Moves between sites, of the spectators too, are taken to be faster than the step.", "known_errors": ["Against 15 barriers of small molecules on Ru, Rh, Ir and NiAl, derived from measurements (three are those of functionals that match molecular beams, one of them RPBE), the mean absolute error was 0.41 eV (46% of the mean size) in rev-vdW-DF2, 0.50 (55%) in r²SCAN+rVV10, 0.35 (39%) in optB88-vdW and 0.16 (18%) in RPBE. On average rev-vdW-DF2 put the 7 from the gas 0.56 eV (77%) too low, the 5 splittings on the surface 0.29 eV (31%) too low and the 3 recombinations 0.28 eV (22%) too high. In rev-vdW-DF2, 29 differences between them of over 0.2 eV (0.87 on average) were 58% off, and 86% had the right sign. So rev-vdW-DF2 missed our pass mark (0.2 eV and 25%, with differences under 50% off and 85% right in sign). RPBE met it. Trends between faces are barely tested. No measured case had a halogen, a precursor or a large ligand, or was on Mo or a silicide.", "In all 26 whole reactions that were checked against tabulated enthalpies (of metal halides, carbonyls and RuO₄), all four methods put the way from the gaseous precursor to the film too far uphill, by a mean 1.6 to 1.9 eV a molecule (47% to 57% of the mean size). Their spread doesn't show this error, and how it's shared among the steps is unknown.", "That check is of clean faces. Among spectators only two values were checked, water's binding among O on Ru and CO's barrier to burning among O on Rh (with 0.44 of a layer, against the measured 0.5), and the mean absolute error was 0.18 eV (20% of the mean size) in rev-vdW-DF2, 0.33 (37%) in r²SCAN+rVV10, 0.18 (21%) in optB88-vdW and 0.27 (30%) in RPBE. These are too few for a pass.", "A lower arrangement may exist. A fragment that is no step's reactant has seldom had such a start.", "Of 161 random states and tops on covered faces, a search twice as long from another seed found one lower by over 0.1 eV for 29 (18%), by 1.12 eV at most, and only a higher one for 25. It found one for 1 of the 2 that had none.", "In 14 random cases with no spin in the narrower cells, VASP's r²SCAN+rVV10 gave the saddles' heights over their two ends within 0.008 eV of this program's on average (1.0% of their mean size), and 0.04 eV at worst."], "outcome": "The top is a saddle that was converged on DFT's forces, with a negative curvature along its mode. DFT relaxations from its two sides gave the structures before and after it. Those could stop at 0.05 eV/Å, so either may be a shelf and no true minimum.", "top_above_the_reactants_eV": {"covered": {"rev-vdW-DF2": 0.3, "r²SCAN+rVV10": 0.31, "optB88-vdW": 0.38, "RPBE": 0.55, "range": "0.25 eV, 65% of their mean size (0.08 eV without RPBE)"}, "clean": {"rev-vdW-DF2": 0.23, "r²SCAN+rVV10": 0.25, "optB88-vdW": 0.29, "RPBE": 0.35}}, "top_above_the_free_molecule_eV": {"covered": {"rev-vdW-DF2": -0.69, "r²SCAN+rVV10": -1.05, "optB88-vdW": -0.8, "RPBE": 2.26, "range": "3.31 eV, 276% of their mean size (0.36 eV without RPBE)", "signs": "differ, but only by RPBE's"}, "clean": {"rev-vdW-DF2": -1.23, "r²SCAN+rVV10": -1.71, "optB88-vdW": -1.13, "RPBE": 1.31}}, "rise_of_the_top_from_the_clean_face_eV": {"rev-vdW-DF2": 0.54, "r²SCAN+rVV10": 0.66, "optB88-vdW": 0.33, "RPBE": 0.96, "range": "0.63 eV, 101% of their mean size (0.33 eV without RPBE)", "signs": "agree"}, "rates": {"about": "By transition-state theory, at kT/h over the highest in free energy of the top and the two sides, with no tunnelling, diffusion or count of equivalent paths. Where two fragments meet, a constant is per site, and is to be multiplied by both coverages. The adsorbate's atoms vibrate harmonically on a rigid slab, with imaginary modes and those under 50 cm⁻¹ raised to that, which understates the entropy of what is loosely bound. They leave out the layer's own vibrations and the entropy of its arrangements. The products apart have no energy here, so no rise to them is counted.", "°C": [200, 300, 400], "forward": {"rev-vdW-DF2_zero_point_change_to_the_top_eV": -0.17, "rev-vdW-DF2_prefactor_over_the_top_at_300_°C_per_s": "2.7e+13", "log10_rate_constant_per_s": {"rev-vdW-DF2": [11.8, 12.2, 12.5], "r²SCAN+rVV10": [11.8, 12.2, 12.4], "optB88-vdW": [11.0, 11.5, 11.9], "RPBE": [9.3, 10.1, 10.6], "range": [2.5, 2.1, 1.9], "range_without_RPBE": [0.8, 0.7, 0.6]}}, "from_the_gas": {"about": "Of an ideal gas that is trapped at every collision, and then either leaves or takes this step, on 15 sites a nm². It assumes a free way to where the path begins, which may be a ready hole in the layer, so the real chance may be orders of magnitude lower.", "collisions_per_site_and_s_at_10_Pa": [4700.0, 4300.0, 4000.0], "log10_chance_per_collision_if_the_way_in_is_free": {"rev-vdW-DF2": [0.0, 0.0, 0.0], "r²SCAN+rVV10": [0.0, 0.0, 0.0], "optB88-vdW": [0.0, 0.0, 0.0], "RPBE": [-26.6, -22.7, -19.9], "range": [26.6, 22.7, 19.9], "range_without_RPBE": [0.0, 0.0, 0.0]}}}, "in_rev-vdW-DF2": {"apart": {"Ru(dmpd)2*": "C to 1 Ru; C to 3 Ru", "H*": "H to 3 Ru"}, "along_the_path": {"before": {"eV_against_the_top_on_the_structures_mesh": -0.31, "parting_C31–H32_Å": 1.15, "bonded": "C to 1 Ru; C to 3 Ru"}, "top": {"eV_against_the_top_on_the_structures_mesh": 0.0, "parting_C31–H32_Å": 1.54, "bonded": "C to 1 Ru (×2); C to 3 Ru; H to 1 Ru (×2)"}, "after": {"eV_against_the_top_on_the_structures_mesh": -0.87, "parting_C31–H32_Å": 3.17, "bonded": "C to 1 Ru (×2); C to 3 Ru; H to 3 Ru; H to 1 Ru"}}, "at_the_top": {"bonds_to_the_slab_Å": {"C20–Ru(s)": [2.32], "C30–Ru(s)": [2.38], "C31–Ru(s)": [2.11, 2.13, 2.24], "H32–Ru(s)": [1.73], "H33–Ru(s)": [1.89]}, "own_bonds_Å": {"Ru1–C2": 2.16, "Ru1–C5": 2.17, "C2–C5": 1.43, "C5–C6": 1.51, "Ru1–C10": 2.21, "C5–C10": 1.44, "Ru1–C12": 2.17, "C10–C12": 1.43, "Ru1–C13": 2.12, "C12–C13": 1.44, "C12–C16": 1.51, "Ru1–C20": 2.33, "Ru1–C23": 2.2, "C20–C23": 1.44, "C23–C24": 1.51, "Ru1–C28": 2.19, "C23–C28": 1.41, "Ru1–C30": 2.48, "C28–C30": 1.46, "C30–C31": 1.49, "C31–H33": 1.18, "C30–C34": 1.53}, "bader_charge_e": -0.42, "bader_charges_e": {"Ru1": 0.68, "C2": -0.11, "C5": -0.07, "C6": 0.03, "C10": -0.11, "C12": -0.06, "C13": -0.1, "C16": 0.02, "C20": -0.27, "C23": -0.06, "C24": 0.03, "C28": -0.11, "C30": -0.12, "C31": -0.37, "C34": 0.0}, "work_function_eV": {"the_layer_alone": 3.85, "with_it": 3.51}, "wavenumbers_cm-1": "822i 33 49 60 63 74 86 103 124 146 162 165 176 183 201 207 233 238 261 277 290 305 328 365 389 395 410 413 420 430 437 459 466 491 520 534 544 592 613 649 771 809 813 821 846 849 862 865 886 915 951 962 968 974 975 983 989 994 1010 1012 1016 1034 1043 1097 1175 1183 1242 1265 1319 1326 1335 1340 1352 1356 1356 1362 1385 1413 1416 1418 1421 1422 1430 1438 1441 1443 1464 1469 1478 1481 2128 2661 2890 2905 2916 2923 2958 2964 2973 2976 2990 2990 2994 3016 3020 3021 3032 3049 3059 3069 3095", "to_the_nearest_spectators_Å": ["H22–H(l) 2.01", "C24–H(l) 2.58"], "structure_Å": "Ru1 0.00 0.00 3.75; C2 1.18 -0.20 5.55; H3 0.57 0.02 6.43; H4 2.17 0.26 5.60; C5 1.13 -1.46 4.88; C6 2.39 -2.14 4.40; H7 3.22 -1.43 4.32; H8 2.69 -2.92 5.12; H9 2.25 -2.63 3.42; C10 -0.12 -2.07 4.51; H11 -0.05 -2.98 3.90; C12 -1.41 -1.45 4.55; C13 -1.57 -0.16 5.17; H14 -1.25 0.02 6.19; H15 -2.51 0.35 4.92; C16 -2.54 -2.09 3.79; H17 -2.19 -2.64 2.90; H18 -3.08 -2.80 4.44; H19 -3.26 -1.33 3.45; C20 -1.38 1.11 2.23; H21 -0.99 0.12 1.86; H22 -2.43 1.07 2.52; C23 -0.54 1.99 2.99; C24 -1.17 3.10 3.79; H25 -1.97 2.72 4.45; H26 -1.63 3.84 3.11; H27 -0.42 3.62 4.42; C28 0.87 1.86 2.99; H29 1.40 2.58 3.63; C30 1.77 0.96 2.30; C31 1.54 -0.20 1.39; H32 0.34 -1.11 1.68; H33 2.38 -0.98 1.68; C34 3.19 1.09 2.84; H35 3.89 0.43 2.30; H36 3.24 0.85 3.91; H37 3.54 2.13 2.71; Ru(s) -1.20 1.34 -0.07; Ru(s) 1.62 1.36 -0.04; Ru(s) 0.21 -1.05 -0.04; Ru(s) 2.95 -1.05 -0.12; H(l) -3.78 2.47 3.05; H(l) 0.28 4.42 2.11"}}, "notes": ["In RPBE the reactant lies above the free molecule at this structure, so barriers and rates from that state mean little there."], "doubts": ["The barrier to getting through the layer from the gas has no estimate here, and may be what limits this step."], "run_times": ["a search for a fragment's layers with the learned potential PET-MAD (244 atoms): 5,777 s on 16 vCPUs (AMD EPYC).", "anneals by molecular dynamics, and relaxations with a learned potential, and not DFT (136 atoms): 109 s on one shared H100.", "relaxations with a learned potential, and not DFT (136 atoms): 1 s on one shared H100.", "rev-vdW-DF2 relaxation of a slab in our DFT code, 4 runs (136 atoms): 282 to 364 s each on 16 vCPUs (AMD EPYC).", "rev-vdW-DF2 single point on a slab in our DFT code, with a search for lower electronic states, 2 runs (136 atoms): 88 to 847 s each on 16 vCPUs (AMD EPYC).", "a search for a fragment's poses with the learned potential PET-MAD (137 atoms): 585 s on 16 vCPUs (AMD EPYC).", "a search for a step's saddles with the learned potential PET-MAD, 4 runs (137 to 173 atoms): 991 to 4,382 s each on 16 vCPUs (AMD EPYC, Intel Xeon).", "a search for a fragment's poses among spectators with the learned potential PET-MAD (173 atoms): 1,293 s on 16 vCPUs (Intel Xeon).", "rev-vdW-DF2 search for a saddle and its ends in our DFT code, with the learned potential PET-MAD choosing the steps, 4 runs (173 atoms): 1,899 to 2,538 s each on 16 vCPUs (AMD EPYC, Intel Xeon).", "r²SCAN+rVV10 single point on a slab in our DFT code, with a search for lower electronic states, 2 runs (136 to 173 atoms): 525 to 593 s each on 16 vCPUs (AMD EPYC).", "optB88-vdW single point on a slab in our DFT code, with a search for lower electronic states, 2 runs (136 to 173 atoms): 137 to 214 s each on 16 vCPUs (AMD EPYC).", "RPBE single point on a slab in our DFT code, with a search for lower electronic states, 2 runs (136 to 173 atoms): 97 to 187 s each on 16 vCPUs (AMD EPYC).", "a run of our DFT code that needed more memory (173 atoms): 672 s on 16 vCPUs (Intel Xeon).", "rev-vdW-DF2 single point on a slab in our DFT code, with a search for lower electronic states (173 atoms): 515 s on 32 vCPUs (AMD EPYC).", "rev-vdW-DF2 force constants of an adsorbate by finite differences in our DFT code, 7 runs (173 atoms): 1,146 to 2,570 s each on 16 vCPUs (AMD EPYC, Intel Xeon)."]}